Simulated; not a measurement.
{"fragment": "C", "formula": "C", "covered_by": "O*, 4 in the cell, or 3.7 a nm²", "face": "Ir(211)", "about": "Part of a network of reactions for the thermal atomic layer deposition of Ir on itself. The slab was cut from the crystal at rev-vdW-DF2's lattice (a = 3.859 Å), and is 8.5 Å thick, with its lowest 50% of atoms held. It has (111) terraces three atoms wide, between (100) steps. In rev-vdW-DF2's tests of this slab with Cl, CO and an adatom, a finer k-mesh than the energies' moved an energy of adsorption by up to 0.008 eV (0.4%), a wider cell (where the site was the same) by 0.009 eV (0.5%), and more held layers by 0.02 eV (1.2%), where the percentages are of those energies' mean size.", "method": "Plane-wave PAW DFT in our DFT code. rev-vdW-DF2 made the structures and vibrations, from starts that learned potentials proposed, and r²SCAN+rVV10, optB88-vdW and RPBE are single points on those structures. optB88-vdW is close kin to rev-vdW-DF2, so their agreement shows little. RPBE has no dispersion, so it binds large fragments too weakly, to the slab and to each other. A star marks what is adsorbed. Energies are electronic, with no zero-point energy unless they say so. PET-MAD ran with D3 dispersion. The slab is Ir72, with its lowest 36 atoms held, in a cell of 1.09 nm² by 22.5 Å, with a dipole correction. Its k-mesh is 2×2 shifted for structures and 3×3 shifted for energies, which are extrapolated from a Gaussian smearing of 0.2 eV. Each energy had a search for lower electronic states. rev-vdW-DF2's also tested for a magnet, and the other methods have spin only where it found one. In a bond or a structure the slab's atoms are marked (s) and the layer's (l), and z is from the slab's highest atom under the layer alone. Atoms count as bonded within 1.22 times the sum of their covalent radii plus 0.1 Å, and hollows of different stacking aren't told apart. Wavenumbers are with the slab held still, so by the reduced mass the stretch of a bond to one of its atoms is too low, by up to about half where that atom is much the lighter. The layer is held still too, so the stretch of a heavy atom's bond to one of its light atoms can be several times too low. The layer's copies are spectators, and whatever the equation names is added to them. Every structure has that same count, which stay whole on the slab but are arranged anew, and its energy is taken against the layer alone, as its own search arranged it, which needn't be the lowest way. What is added can squeeze the spectators into the rest of a small cell, which can cost more than on a wide face at this coverage. Only a metal atom that is added, bare or in a complex, may bond to spectators, and not if one of its ligands is their like. Any other bond to one counts as another species, and so as another step. Whether such a layer would form, or last at a process's temperature, isn't tested here.", "the_layer_alone_in_rev-vdW-DF2": {"copies_by_their_bonds": {"O to 2 Ir": 4}}, "known_errors": ["Against 9 binding energies of H, O and small molecules on Ru, Rh and Ir, derived from measurements, the mean absolute error was 0.33 eV (29% of the mean size) in rev-vdW-DF2, 0.49 (43%) in r²SCAN+rVV10, 0.33 (29%) in optB88-vdW and 0.29 (25%) in RPBE. In rev-vdW-DF2, all of them were too strong. RPBE's error is mostly that of NH₃ and two alkanes, which it binds too weakly or not at all. In rev-vdW-DF2, 7 differences between them of over 0.2 eV (0.61 on average) were 25% off, and 100% had the right sign. So rev-vdW-DF2 missed our pass mark (0.2 eV and 25%, with differences under 50% off and 85% right in sign). Trends between faces are barely tested. No measured case had a halogen, a precursor or a large ligand, or was on Mo or a compound.", "That check is of clean faces. Among spectators only two values were checked, water's binding among O on Ru and CO's barrier to burning among O on Rh (with 0.44 of a layer, against the measured 0.5), and the mean absolute error was 0.18 eV (20% of the mean size) in rev-vdW-DF2, 0.33 (37%) in r²SCAN+rVV10, 0.18 (21%) in optB88-vdW and 0.27 (30%) in RPBE. These are too few for a pass.", "A lower arrangement may exist. A fragment that is no step's reactant has seldom had such a start.", "Of 161 random states and tops on covered faces, a search twice as long from another seed found one lower by over 0.1 eV for 29 (18%), by 1.12 eV at most, and only a higher one for 25. It found one for 1 of the 2 that had none.", "In 14 random cases with no spin in the narrower cells, VASP's r²SCAN+rVV10 gave the saddles' heights over their two ends within 0.008 eV of this program's on average (1.0% of their mean size), and 0.04 eV at worst."], "search": "The learned potential PET-MAD relaxed 68 starts, and then 32 changes to the lowest. Some were set aside, as a spectator rose out of contact with the slab (8 starts). Another learned potential relaxed the lowest again. DFT relaxed 4 of the proposed structures.", "reaction": "CH4(g) → C* + 2 H2(g)", "its_energy_eV": {"covered": {"rev-vdW-DF2": 1.77, "r²SCAN+rVV10": 1.85, "optB88-vdW": 1.93, "RPBE": 2.11, "range": "0.34 eV, 18% of their mean size (0.16 eV without RPBE)", "signs": "agree"}, "clean": {"rev-vdW-DF2": 1.27, "r²SCAN+rVV10": 1.29, "optB88-vdW": 1.32, "RPBE": 1.58}}, "rise_from_the_clean_face_eV": {"rev-vdW-DF2": 0.5, "r²SCAN+rVV10": 0.57, "optB88-vdW": 0.61, "RPBE": 0.53, "range": "0.11 eV, 20% of their mean size (0.11 eV without RPBE)", "signs": "agree"}, "in_rev-vdW-DF2": {"bonded": "C to 5 Ir", "bonded_on_the_clean_face": "C to 3 Ir", "bonds_to_the_slab_Å": {"C1–Ir(s)": [2.0, 2.0, 2.05, 2.05, 2.17]}, "bader_charge_e": -0.61, "work_function_eV": {"the_layer_alone": 6.24, "with_it": 6.31}, "wavenumbers_cm-1": "320 594 597", "to_the_nearest_spectators_Å": ["C1–O(l) 3.54", "C1–O(l) 3.54", "C1–O(l) 5.93"], "structure_Å": "C1 0.00 0.00 -0.53; Ir(s) -0.74 -0.90 -2.36; Ir(s) -0.36 1.76 -1.50; Ir(s) 1.80 -0.01 -1.50; Ir(s) -1.92 -0.07 0.03; Ir(s) 0.32 -1.89 0.03; O(l) 1.37 -2.60 1.45; O(l) -2.82 0.82 1.44; O(l) 3.80 -4.19 1.26"}, "run_times": ["a search for a fragment's layers with the learned potential PET-MAD (94 atoms): 4,144 s on 16 vCPUs (AMD EPYC).", "anneals by molecular dynamics, and relaxations with a learned potential, and not DFT (76 atoms): 67 s on one shared H100.", "relaxations with a learned potential, and not DFT, 2 runs (76 to 77 atoms): 1 s each on one shared H100.", "rev-vdW-DF2 relaxation of a slab in our DFT code, 8 runs (76 to 77 atoms): 75 to 225 s each on 16 vCPUs (AMD EPYC, Intel Xeon).", "rev-vdW-DF2 single point on a slab in our DFT code, with a search for lower electronic states, 4 runs (76 to 77 atoms): 27 to 862 s each on 16 vCPUs (AMD EPYC, Intel Xeon).", "a search for a fragment's poses with the learned potential PET-MAD (73 atoms): 46 s on 16 vCPUs (AMD EPYC).", "a search for a fragment's poses among spectators with the learned potential PET-MAD (77 atoms): 316 s on 16 vCPUs (Intel Xeon).", "r²SCAN+rVV10 single point on a slab in our DFT code, with a search for lower electronic states, 2 runs (76 to 77 atoms): 146 to 212 s each on 16 vCPUs (AMD EPYC).", "optB88-vdW single point on a slab in our DFT code, with a search for lower electronic states, 2 runs (76 to 77 atoms): 105 to 120 s each on 16 vCPUs (Intel Xeon).", "RPBE single point on a slab in our DFT code, with a search for lower electronic states, 2 runs (76 to 77 atoms): 37 to 96 s each on 16 vCPUs (AMD EPYC, Intel Xeon).", "rev-vdW-DF2 force constants of an adsorbate by finite differences in our DFT code (77 atoms): 421 s on 16 vCPUs (Intel Xeon)."]}